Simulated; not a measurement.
{"formula": "C10H16O4", "space_group": "P2_1", "property": "spin–orbit splittings at the band edges", "method": {"name": "r²SCAN with spin–orbit coupling", "program": "dft", "known_error": "In our tests on 11 semiconductors with no atom heavier than tellurium, r²SCAN's split-off energies were typically 5% under the measured ones (in Carrier and Wei, arXiv:cond-mat/0403409), while its gaps are usually too narrow, and its spin splittings have had only one test against measurement (Sakano et al., arXiv:1205.3005)."}, "notes": ["The bands, and so the gap, were made self-consistent with spin–orbit coupling, with no atom moved.", "Coordinates of k are in the reciprocal axes of the conventional cell.", "The remaining notes are on the crystal's structure and ground state.", "In a crystal of molecules, the gap in r²SCAN+rVV10 was typically 35 to 45% narrower than by G₀W₀ in our tests."], "values": {"r²SCAN_gap_without_the_coupling_eV": 4.71, "r²SCAN_gap_with_the_coupling_eV": 4.71, "valence_top_at": "near k = (0.31, 0, 0.31)", "conduction_bottom_at": "zone-boundary point k = (0.5, 0, −0.5)", "valence_spin_splitting_meV": 1, "conduction_spin_splitting_meV": 0, "conduction_spin_splitting_coefficient_α_eV_Å": "under 0.05"}, "structure": {"cell": {"a": 5.599, "b": 14.617, "c": 6.289, "beta": 112.43}, "sites": [["C", "2a", 0.0034, 0, 0.5063], ["C", "2a", 0.0928, 0.2295, 0.2053], ["C", "2a", 0.1095, 0.3227, 0.0987], ["C", "2a", 0.1674, 0.9532, 0.3999], ["C", "2a", 0.1891, 0.8257, 0.0243], ["C", "2a", 0.2077, 0.7293, 0.9251], ["C", "2a", 0.2616, 0.7105, 0.3211], ["C", "2a", 0.2867, 0.5657, 0.0977], ["C", "2a", 0.2893, 0.8123, 0.2858], ["C", "2a", 0.3388, 0.6675, 0.1355], ["H", "2a", -0.0016, 0.0732, 0.474], ["H", "2a", 0.09, 0.9896, 0.6924], ["H", "2a", 0.0606, 0.6948, 0.2908], ["H", "2a", 0.0821, 0.5497, 0.044], ["H", "2a", 0.1468, 0.2318, 0.3917], ["H", "2a", 0.1913, 0.4715, 0.5567], ["H", "2a", 0.1955, 0.3775, 0.2219], ["H", "2a", 0.2105, 0.3189, 0.9806], ["H", "2a", 0.2591, 0.1059, 0.2399], ["H", "2a", 0.2849, 0.8822, 0.976], ["H", "2a", 0.3106, 0.7254, 0.809], ["H", "2a", 0.3547, 0.5411, -0.0339], ["H", "2a", 0.3368, 0.1707, 0.9168], ["H", "2a", 0.3847, 0.6868, 0.4925], ["H", "2a", 0.3935, 0.5297, 0.2578], ["H", "2a", 0.49, 0.8344, 0.3664], ["O", "2a", 0.141, 0.8629, 0.3938], ["O", "2a", 0.243, 0.1622, 0.151], ["O", "2a", 0.3149, 0.9924, 0.3284], ["O", "2a", 0.3875, 0.1827, 0.7866]], "relaxed_in": "r²SCAN+rVV10", "starting_structure": "a measured one from the Crystallography Open Database"}, "ground_state": {"method": "r²SCAN+rVV10", "program": "dft", "energy_above_hull_meV_per_atom": 163, "magnetic_order": "none"}, "notes_on_the_results": {"notes": ["Without the coupling, neither edge is a threefold level that lies clear of the other bands, so no split-off energy is given.", "Spins at the valence edge: the band's two branches lie 1.1 meV apart. The edge is a valley away from the k-points at which time reversal makes them meet, so it has no linear coefficient.", "Spins at the conduction edge: the band's two branches lie within 1 meV of each other. Near the zone-boundary point k = (0.5, 0, −0.5) they have no splitting that is linear in k, or one with a coefficient under 0.05 eV Å.", "The remaining notes are on the crystal's structure and ground state.", "Its volume ends 7% smaller than in the measured structure from which it began. The calculation leaves out thermal and zero-point expansion."]}, "run_times": {"this_property": ["r²SCAN single point, 2 runs (60 atoms): 14 s (20 k-points) and 15 s (96 k-points) on 16 vCPUs.", "r²SCAN single point with band energies, 2 runs (60 atoms, 20 k-points): 12 s (bands at 15 k-points) and 18 s (bands at 66 k-points) on 16 vCPUs.", "r²SCAN+SOC single point with band energies (60 atoms, 20 k-points, with a search for the band edges over many further k-points): 2.4 min on 16 vCPUs (Intel Xeon).", "Together these used 54 vCPU-minutes."]}}